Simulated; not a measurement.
{"formula": "Ba2CuSbO6", "space_group": "I4/mmm", "property": "Bader charges", "method": {"name": "r²SCAN, with Bader's analysis of the density", "program": "our DFT code", "known_error": "In our tests on over 100 crystals, our DFT code's and VASP's mean charges of an element differed by 0.01 e in the median, and by about 0.3 e at most, in perchlorates, where our DFT code's match a calculation with all the electrons."}, "notes": ["A Bader charge is not an oxidation state: in a salt it's usually smaller, and in an alloy it also counts how the atoms share the space.", "Our own script averages the atoms' charges, and gives any maximum of the density on a bond between two like atoms of a non-metal or metalloid to those atoms.", "Electrons between the atoms, as in an electride, count as an atom's unless the density has a maximum there.", "The values leave out spin–orbit coupling."], "caution": "The crystal's structure or ground state is in some doubt; see the notes after the results.", "values": {"mean_charges_e": {"Ba": 1.6, "Cu": 1.35, "Sb": 2.98, "O": -1.26}, "mean_basin_volumes_Å3": {"Ba": 21.4, "Cu": 8.6, "Sb": 8.9, "O": 12.6}}, "structure": {"cell": {"a": 5.537, "c": 8.876}, "sites": [["Ba", "4d", 0, 0.5, 0.25], ["Cu", "2a", 0, 0, 0], ["Sb", "2b", 0, 0, 0.5], ["O", "4e", 0, 0, 0.2834], ["O", "8h", 0.2403, 0.2403, 0]], "relaxed_in": "r²SCAN", "starting_structure": "a calculated one from the Alexandria database"}, "ground_state": {"method": "r²SCAN", "program": "our DFT code", "energy_above_hull_meV_per_atom": 51, "magnetic_order": "none"}, "notes_on_the_results": {"notes": ["The remaining notes are on the crystal's structure and ground state.", "The crystal's relaxation began in space group C2/m with 10 atoms in the primitive cell, and ended within 0.03 Å of the higher symmetry of space group I4/mmm.", "The ground state's bands, in r²SCAN, touch or overlap only slightly, and that functional can close a real gap."]}, "run_times": {"this_property": ["Our DFT code, r²SCAN single point with Bader charges (10 atoms, 675 k-points): 14 s on 16 vCPUs (AMD EPYC)."]}}